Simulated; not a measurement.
{"formula": "Cu3Au", "space_group": "Pm-3m", "property": "relaxed structure and ground state", "method": {"name": "BLYP", "program": "dft", "in_general": "The crystal is relaxed with density functional theory in a plane-wave PAW code, using BLYP, a GGA functional, with spin. DFT starts from a learned potential's guess (PET-MAD or PET-OMat) where that lies near the starting structure, and from the starting structure too where the guess goes far. A few collinear magnetic orders are tried wherever a moment survives, and the relaxation keeps the starting symmetry unless such an order lowers it. All this is at 0 K, for perfectly ordered crystals, without zero-point energy, spin–orbit coupling, a Hubbard U or long-range dispersion forces.", "caveats": ["It also exists as a random alloy. This is the ordered form, which has the same cubic axes."]}, "structure": {"cell": {"a": 3.864}, "sites": [["Cu", "3c", 0, 0.5, 0.5], ["Au", "1a", 0, 0, 0]], "relaxed_in": "BLYP", "starting_structure": "a measured one from the Crystallography Open Database", "before_relaxation": {"space_group": "Pm-3m", "cell": {"a": 3.74}, "sites": [["Cu", "3c", 0, 0.5, 0.5], ["Au", "1a", 0, 0, 0]]}}, "values": {"volume_Å3_per_atom": 14.42, "density_g_per_cm3": 11.16, "formation_energy_eV_per_atom": -0.039, "band_gap_eV": 0.0, "magnetic_order": "none"}, "measured": ["Measured at an unlisted temperature: a = 3.740 Å (Crystal Structures, page 89, 1973; COD 9013496). The relaxed volume is 10.3% larger."], "notes_on_the_results": {"notes": ["Relaxed Cu₃Au: space group Pm-3m, 4 atoms in the primitive cell, 14.42 Å³ per atom, 11.16 g/cm³", "Neighbours: Cu has 8 Cu at 2.73 Å and 4 Au at 2.73 Å [cuboctahedron]. Au has 12 Cu at 2.73 Å [cuboctahedron]. The shortest Au–Au distance is 3.86 Å.", "Formation energy: −0.039 eV per atom, from fcc Cu (space group Fm-3m) and fcc Au (space group Fm-3m).", "Magnetism: no moments. No lower state came from starting with parallel spins.", "Band gap (BLYP): none, so it is a metal. The density of states at the Fermi level, averaged over about 0.1 eV, is 0.29 per eV per atom."]}, "run_times": {"this_calculation": ["BLYP single point, 4 runs (4 atoms): from 4 s (9×9×9 k-mesh, spin-polarised, light settings) to 5 s (256 k-points, spin-polarised) on 4 vCPUs (AMD EPYC), summing to 17 s.", "BLYP relaxation, 2 runs (4 atoms): 6 s (686 k-points, 6 steps) and 8 s (3,456 k-points, 5 steps) on 4 vCPUs (AMD EPYC).", "BLYP single point with band energies (4 atoms, 686 k-points, bands at 140 k-points): 7 s on 4 vCPUs (AMD EPYC).", "Together these used 2.5 vCPU-minutes."]}}